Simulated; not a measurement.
{"formula": "Rb2CdPu3O12", "space_group": "P-1", "property": "relaxed structure and formation energy", "method": {"name": "r²SCAN+U (U = 1 eV on Pu)", "program": "dft", "known_error": "On 18 oxides and halides of Np and Pu in our tests, each left out of the fit of its elements' energies, it missed measured formation enthalpies by 0.04 eV per atom on average, but, partly against estimated enthalpies, it put some halides 0.05 to 0.27 too low."}, "notes": ["A learned potential took the relaxation's first steps, and DFT finished it. No distortion of lower symmetry was looked for, except any that an order of spins or orbitals brings, so the crystal may be unstable against one.", "The values with spin–orbit coupling rest on a further run, with no atom moved and the spins started along c. All the others leave it out.", "The hull is built from a list of measured and predicted phases of these elements, in the same method. Most of those were relaxed by a learned potential and then loosely by DFT, which in a few left the potential's cell as it was.", "The energies of the metals with a U, and of O₂, F₂ and Cl₂, each have a shift that is fitted to measured formation enthalpies.", "The density takes Pu's mass number as 244.", "A label such as Pu1 counts that element's sites, in the structure's order.", "The formation energy is relative to bcc Rb, hcp Cd, Pu's fitted energy and O₂'s fitted energy.", "Our list of phases has no other structure of this formula, so none was compared.", "The moments on plutonium are the spins alone, without the orbital moment, which opposes the spin and is usually as large or larger. The real moments on plutonium, and their order, may be quite different, or they may vanish.", "Plutonium has no stable isotope, so this crystal is radioactive.", "The formation energy isn't corrected for spin–orbit coupling.", "In our tests on NpO₂ and PuO₂, the gap in r²SCAN+U was 0.9 to 1.4 eV too narrow (against the measured gaps in McCleskey et al., J. Appl. Phys. 113, 013515, 2013).", "With spin–orbit coupling a gap in r²SCAN+U is usually too narrow, so it needn't be nearer the real one than the gap without.", "r²SCAN+U can choose the wrong magnetic order, or give one to a crystal that really has none.", "With a U, an order of the f orbitals can distort a crystal far more than it really does."], "caution": "Some of these results are doubtful; see the notes after them.", "values": {"formation_energy_eV_per_atom": -2.243, "energy_above_hull_meV_per_atom": 79, "band_gap_eV": 1.28, "gap_is_direct": true, "least_direct_gap_eV": 1.28, "density_g_per_cm3": 6.15, "volume_Å3_per_atom": 18.12, "magnetic_order": "ferrimagnetic", "kind_of_order_is_decided_in_this_method": false, "net_moment_μB_per_formula_unit": 2.0, "band_gap_with_spin_orbit_eV": 1.04, "dimensions_of_bonding": 3, "is_polar": false, "nearest_neighbours_Å": {"Pu–O": 1.84, "Cd–O": 2.23, "Rb–O": 3.1}, "neighbours": {"Rb": "14 O at 3.10 to 3.95 Å [2 more O at 4.04 to 4.12 Å]", "Cd": "6 O (2 at 2.23, 2 at 2.27 and 2 at 2.29 Å) [CdO₆ octahedron, angles 82 to 98°]", "Pu1": "6 O (2 at 1.86, 2 at 1.93 and 2 at 2.23 Å) [PuO₆ octahedron, uneven bonds, angles 87 to 93°]", "Pu2": "6 O (2 at 1.84, 2 at 2.08 and 2 at 2.30 Å, the nearest two 180° apart) [PuO₆ octahedron, uneven bonds, angles 85 to 95°]", "Pu3": "6 O (2 at 1.87, 2 at 1.98 and 2 at 2.13 Å) [PuO₆ octahedron, uneven bonds]", "O1 and O6": "1 Pu at 1.84 to 1.87 Å, 1 Cd at 2.23 to 2.29 Å and 1 Rb at 3.10 to 3.35 Å", "O2": "2 Pu at 1.93 and 2.30 Å (139° apart) and 2 Rb at 3.52 and 3.63 Å", "O3": "1 Pu at 1.86 Å, 1 Cd at 2.27 Å and 2 Rb at 3.39 and 3.72 Å", "O4": "2 Pu at 2.08 and 2.13 Å (141° apart) and 1 Rb at 3.27 Å", "O5": "2 Pu at 1.98 and 2.23 Å (144° apart) and 2 Rb at 3.33 and 3.75 Å"}, "shortest_distances_of_other_pairs_Å": {"Cd–Pu": 3.74, "Pu–Pu": 3.97}, "lowest_mixture_of_other_formulas": [{"formula": "Rb2Pu2O7", "space_group": "P-1", "share_of_atoms": 0.611, "formation_energy_eV_per_atom": -2.572, "structure_is_by_analogy": true}, {"formula": "PuO2", "space_group": "Fm-3m", "share_of_atoms": 0.167, "formation_energy_eV_per_atom": -3.613, "structure_is_from": "the Materials Project"}, {"formula": "CdO", "space_group": "Fm-3m", "share_of_atoms": 0.111, "formation_energy_eV_per_atom": -1.331, "structure_is_from": "the Materials Project"}, {"formula": "O2", "share_of_atoms": 0.111}], "energy_above_that_mixture_meV_per_atom": 79}, "structure": {"cell": {"a": 7.482, "b": 7.496, "c": 7.543, "alpha": 63.67, "beta": 64.49, "gamma": 64.13}, "sites": [["Rb", "2i", 0.4164, 0.359, 0.3568], ["Cd", "1a", 0, 0, 0], ["Pu", "1b", 0, 0, 0.5], ["Pu", "1c", 0, 0.5, 0], ["Pu", "1d", 0.5, 0, 0], ["O", "2i", 0.0749, 0.6473, 0.0828], ["O", "2i", 0.0801, 0.7103, 0.6619], ["O", "2i", 0.0836, 0.0696, 0.6536], ["O", "2i", 0.308, 0.3167, 0.9234], ["O", "2i", 0.3253, 0.94, 0.293], ["O", "2i", 0.3418, 0.9159, 0.9325]], "relaxed_in": "r²SCAN+U (U = 1 eV on Pu)", "before_relaxation": {"source": "a calculated one from the Alexandria database", "space_group": "R-3m", "cell": {"a": 7.964, "c": 18.237}, "sites": [["Rb", "6c", 0, 0, 0.3776], ["Cd", "3a", 0, 0, 0], ["Pu", "9d", 0.5, 0, 0.5], ["O", "18h", 0.128, 0.872, 0.1814], ["O", "18h", 0.1433, 0.8567, 0.9353]]}}, "notes_on_the_results": {"notes": ["The crystal's relaxation began in space group R-3m with 18 atoms in the primitive cell, and didn't keep that symmetry.", "Through its 6 O, Cd shares corners with 6 Pu. Through its 6 O, each Pu shares corners with 2 Cd and 4 Pu (Pu–O–Pu 139 to 144°). That count leaves out Rb.", "The magnetic order is undecided, since the lowest states are too close to rank with confidence.", "Occupations of the f shells' natural orbitals, out of 1 for each spin, with U = 1 eV on Pu: Pu3, majority 0.99, 0.59, 0.50, 0.41, 0.26, 0.23, 0.22 and minority 0.49, 0.34, 0.26, 0.22, 0.20, 0.19, 0.00; Pu2, majority 0.99, 0.97, 0.62, 0.37, 0.28, 0.20, 0.16 and minority 0.49, 0.27, 0.21, 0.15, 0.13, 0.08, 0.00; Pu1, majority 0.99, 0.60, 0.54, 0.31, 0.25, 0.23, 0.20 and minority 0.52, 0.41, 0.24, 0.22, 0.21 × 2, 0.00. These 5f orbitals are found without spin–orbit coupling, which would mix them, so the real states are combinations of them.", "The electrons with a U may settle in several states, and this is the lowest that a search found in this cell. The orbitals with a U have less symmetry than the starting structure, and the atoms were free to follow.", "The band gap is direct, at the zone-boundary point k = (0.5, 0.5, 0.5). Both edges of the gap belong to the majority spin. Here k is in the reciprocal axes of the conventional cell."]}, "run_times": {"relaxation_and_ground_state": ["The learned potential PET-OMat, first guess at the structure, which DFT may not use (18 atoms): 8 s on 4 vCPUs (Intel Xeon).", "r²SCAN+U single point, 9 runs (18 atoms, 3×3×3 k-mesh): from 37 s to 12 min (both of those: spin-polarised) on 4 vCPUs (Intel Xeon), summing to 41 min.", "r²SCAN+U single point, 36 runs (spin-polarised): from 13 s (18 atoms, 3×3×3 k-mesh, light settings) to 10 min (36 atoms, 72 k-points) on 16 vCPUs, summing to 44 min.", "r²SCAN+U search for the lowest filling of the orbitals, 3 runs (18 atoms, spin-polarised, light settings): from 69 s to 11 min (both of those: 12 k-points) on 4 vCPUs (Intel Xeon), summing to 13 min.", "r²SCAN+U relaxation, 2 runs (18 atoms, spin-polarised): 10 min (60 k-points, 13 steps) and 18 min (4×4×4 k-mesh, 23 steps) on 16 vCPUs (Intel Xeon).", "r²SCAN+U single point with band energies, 3 runs (18 atoms, spin-polarised): from 43 s (3×3×3 k-mesh, bands at 17 k-points) to 3.4 min (144 k-points, bands at 124 k-points) on 16 vCPUs (Intel Xeon), summing to 6.2 min.", "r²SCAN+U+SOC single point with band energies, 2 runs (18 atoms, 3×3×3 k-mesh): 3.7 min (bands at 17 k-points) and 19 min (with a search for the band edges over many further k-points) on 16 vCPUs (Intel Xeon).", "Together these used 30 vCPU-hours."]}}